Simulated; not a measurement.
{"formula": "AgCuHgGeS4", "space_group": "I-4", "property": "Pockels effect", "method": {"name": "r²SCAN perturbation theory for χ⁽²⁾, the Raman tensors, the Born charges and the vibrations at Γ, in a clamped cell at 0 K and at low optical frequency", "program": "The DFT code, with our own scripts for combining those by Veithen, Gonze and Ghosez's formula", "known_error": "The error of these figures isn't known, since our tests against measurement counted no such run."}, "notes": ["Copper's filled 3d levels lie too high in r²SCAN, which often makes the gap far too narrow, so the electrons' response may be several times too large.", "A direction in square brackets is a lattice vector's.", "The values leave out spin–orbit coupling.", "The remaining notes are on the crystal's structure and ground state.", "The ground state's two gaps alone don't show whether spin–orbit coupling has inverted the bands.", "r²SCAN puts Cu's and Ag's filled d levels too high, so such a compound's gap is typically 0.6 to 1.1 eV too narrow, and can close."], "values": {"largest_r_pm_per_V": null, "largest_n3r_pm_per_V": null, "largest_n3r_over_the_permittivity_along_the_field_pm_per_V": null}, "structure": {"cell": {"a": 5.632, "c": 10.805}, "sites": [["Ag", "2a", 0, 0, 0], ["Cu", "2b", 0, 0, 0.5], ["Hg", "2c", 0, 0.5, 0.25], ["Ge", "2d", 0, 0.5, 0.75], ["S", "8g", 0.2051, 0.2579, 0.6237]], "relaxed_in": "r²SCAN", "starting_structure": "a calculated one from the Open Quantum Materials Database"}, "ground_state": {"method": "r²SCAN", "program": "dft", "energy_above_hull_meV_per_atom": 6, "magnetic_order": "none"}, "notes_on_the_results": {"notes": ["This run failed a check, so its figures are only in these notes, as calculated, and aren't given as values. In r²SCAN the gap is only 0.27 eV, which is too small for us to rely on a response of third order. In r²SCAN the least direct gap is only 0.27 eV, which is too small for us to rely on a response of third order. In r²SCAN the least direct gap is only 0.27 eV, which is too small for us to rely on the response to a field.", "The electrons' response keeps r²SCAN's own gap, which is about 0.3 eV on its k-mesh, though a mesh can miss the band edges. The cell is clamped, as above its acoustic resonances, so the part that a piezoelectric strain adds is left out.", "r in pm/V, with its electrons' and its ions' parts in brackets, and x, y and z along a, b and c: r₆₃ = −8.36 (−3.70, −4.66), r₄₁ = −6.87 (−3.90, −2.97), r₅₁ = +0.86 (−0.33, +1.19), r₁₃ = +0.01 (−0.31, +0.32), and symmetry gives the rest.", "The largest coefficient for any polarisation of the light and direction of the field is 8.68 pm/V, for light polarised at θ = 62° from z and φ = −45° from x, and a field at θ = 41° from z and φ = −38° from x. The clamped permittivity along that field is 14.8.", "Of that coefficient, taken as positive, the electrons give +4.25 pm/V and the ions +4.43. The ions' largest parts come from the vibrations at 45 cm⁻¹ (+1.35 pm/V, with its kinetic energy 60% on Hg, 17% on Ge and 14% on Ag), 135 cm⁻¹ (+0.81 pm/V, with 32% on Cu, 27% on Ge, 21% on S and 12% on Hg) and 227 cm⁻¹ (+0.70 pm/V, with 81% on S).", "The electrons' refractive index n at low frequency is 3.197 for light polarised across c and 3.111 along it. A field E changes the refractive index n by −n³rE/2.", "The product n³r reaches 279 pm/V, for about the same light and field as r.", "The ratio of n³r to the clamped permittivity along the field reaches 21.0 pm/V, for light polarised along [110] and a field along c. There n is 3.197, the clamped permittivity is 13.0, and r is 8.36 pm/V, of which the electrons give +3.70 pm/V and the ions +4.66. The ions' largest parts come from the vibrations at 45 cm⁻¹ (+2.27 pm/V, with its kinetic energy 60% on Hg, 17% on Ge and 14% on Ag) and 143 cm⁻¹ (+1.12 pm/V, with 51% on Cu, 19% on S, 17% on Ge and 12% on Ag)."]}, "run_times": {"this_property": ["r²SCAN DFPT Raman tensors and χ⁽²⁾ with their ground state (8 atoms, 4×4×4 k-mesh, 2,016-point non-uniform k-mesh for the field's response in a reduced basis): 76 min on 32 vCPUs (AMD EPYC).", "r²SCAN DFPT Γ-point phonons, permittivity and Born charges with their ground state (8 atoms, 245 k-points): 33 min on 16 vCPUs (AMD EPYC).", "r²SCAN DFPT permittivity and Born charges with their ground state (8 atoms, 864 k-points, 11,520-point non-uniform k-mesh for the field's response in a reduced basis): 2.6 h on 32 vCPUs (Intel Xeon).", "Together these used 131 vCPU-hours."]}}